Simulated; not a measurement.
{"material": "amorphous Zn₇₇Ge₁₃Si₁₀ oxide", "nominal_atomic_percent": {"Ge": 5.83, "O": 55.16, "Si": 4.48, "Zn": 34.53}, "how_its_cells_were_made": "The learned potential PET-MAD-S 1.6 cooled 6 melts of about 100 atoms (starting temperature 2400 to 2700 K) at 53 to 60 K/ps, with its pressure corrected to DFT's, to 45% of their starting temperature, and then to 300 K in a few ps. VASP, in r²SCAN+rVV10 without spin, then relaxed each glass's atoms and volume at 0 K. Springs kept the hot anions from pairing. So fast a quench leaves more disorder than a real glass has, and the composition may really crystallise or unmix.", "cells": 6, "density": {"method": "The volume that VASP's r²SCAN+rVV10 gave after the learned potential's quench.", "known_error": "It was 4% from the measured density (root mean square) in 45 oxide glasses and dense films.", "g_per_cm3": 5.12}, "thermal_conductivity": {"method": "Calculated by the harmonic theory of Allen and Feldman, in r²SCAN+rVV10 without spin, by our plane-wave PAW DFT code. That relaxed each cell's atoms again at its volume, to 0.003 eV/Å, and found its force constants by perturbation theory, at 500 eV and Γ. They were interpolated to 4×4×4 wavevectors, with the long-ranged forces of the Born charges. A mode's diffusivity sums its couplings to the others by the heat flux, and we gave that sum's delta function a Gaussian's standard deviation of 0.96 to 1.1 meV, which is four spacings of the lower half of the modes. The modes have Bose–Einstein statistics, and the structure is frozen at every temperature. Anharmonicity, the long free paths of sound waves, any electrons' heat and a film's interfaces are left out.", "known_error": "It usually reads low, and it failed its check on films. For about 55 bulk oxide glasses at room temperature, it gave a median 0.8 of the measured value, and 0.65 to 1.1 for eight in ten. About a quarter of those were measured as diffusivities, which we multiplied by our own heat capacities. For 19 oxide and nitride films the median was 0.8 too, but that range was 0.5 to 1.6, and it predicted the changes between one laboratory's films no better than assuming none. In–Zn and In–Ga–Zn oxides read 0.45 to 0.75, and no oxide of Hf or Zr could be checked. Other temperatures are nearly unchecked, and the cold values can be much lower still, as Si₃N₄'s was at 100 K.", "numerical_tests": "In tests on three to fourteen oxide cells each, other k-points, a higher cutoff or HSE06 moved the value at 300 K by under 2%. Twice the atoms moved Al₂O₃'s by 2%, and SiO₂'s by −1 ± 8%. VASP's force constants, with our own sum, agreed within 3% in two cells.", "cautions": ["Some of these results are doubtful; see the notes after them."], "at_300_k_w_per_m_k": 0.713, "its_standard_error_over_the_cells": 0.01, "by_cell_at_300_k_w_per_m_k": {"1": 0.684, "2": 0.767, "3": 0.725, "4": 0.717, "5": 0.669, "6": 0.716}, "thermal_diffusivity_at_300_k_mm2_per_s": 0.271, "by_temperature_w_per_m_k": {"100 K": 0.442, "150 K": 0.558, "200 K": 0.632, "250 K": 0.68, "300 K": 0.713, "400 K": 0.753, "500 K": 0.775, "600 K": 0.788}, "notes_on_the_results": {"cautions": ["In cell 1, the Bragg reflections are near or over our limit for a glass, so there may be some crystalline order."]}}, "minimum_thermal_conductivity": {"method": "Cahill and Pohl's formula, for comparison, with the speeds of sound from Voigt's averages of VASP's r²SCAN+rVV10 elastic constants. For those a learned potential proposed how the ions follow a strain.", "known_error": "For about 75 oxides and nitrides, the value at 300 K was a median 1.0 times the measured one, and 0.7 to 1.6 for eight in ten. Such cells' Young's moduli average about a fifth under the measured ones, so the speeds are probably a tenth low.", "longitudinal_and_transverse_speeds_km_per_s": [5.09, 2.55], "at_300_k_w_per_m_k": 0.96, "at_high_temperature_w_per_m_k": 1.1}, "thermodynamics": {"method": "Our harmonic sums over the same r²SCAN+rVV10 modes of our DFT code, at constant volume.", "known_error": "They weren't checked against measurements. They leave out anharmonicity, expansion, the glass transition and the configurational entropy.", "heat_capacity_j_per_g_k": {"100 K": 0.239, "150 K": 0.338, "200 K": 0.414, "250 K": 0.471, "300 K": 0.513, "400 K": 0.569, "500 K": 0.602, "600 K": 0.622}, "vibrational_entropy_at_300_k_j_per_k_and_mole_of_atoms": 21.5, "zero_point_energy_mev_per_atom": 67.3}, "vibrations": {"method": "Our sums over the same harmonic r²SCAN+rVV10 modes and Allen–Feldman diffusivities of our DFT code, with the cells pooled. A participation ratio is 1 where all atoms share a mode's energy equally.", "known_error": "They weren't checked against measurements. In four cells of various glasses, VASP's wavenumbers agreed within about 5 cm⁻¹ (root mean square). So small a cell describes the lowest band poorly, and overstates a localised mode's participation ratio.", "columns": ["per cent of the modes", "their mean diffusivity in mm²/s", "per cent of the conductivity at 300 K", "their mean participation ratio at Γ", "per cent of the infrared intensity at Γ, by the Born charges of every cell"], "by_wavenumber_per_cm": {"0 to 100": [11.6, 0.488, 27.2, 0.29, 1.2], "100 to 200": [22.5, 0.356, 37.3, 0.36, 5.1], "200 to 300": [15.2, 0.23, 15.1, 0.38, 9.4], "300 to 400": [11.2, 0.156, 6.8, 0.26, 14.8], "400 to 500": [12.1, 0.174, 7.0, 0.23, 22.4], "500 to 600": [10.6, 0.157, 4.8, 0.19, 11.6], "600 to 700": [5.1, 0.068, 0.8, 0.08, 5.8], "700 to 800": [4.9, 0.06, 0.5, 0.06, 9.7], "800 to 900": [3.3, 0.043, 0.2, 0.05, 7.7], "900 to 1000": [2.9, 0.089, 0.3, 0.06, 10.1], "1000 to 1100": [0.6, 0.049, 0.0, 0.03, 2.1]}}, "dielectric_response": {"method": "Perturbation theory in r²SCAN+rVV10 by our DFT code, on a shifted 2×2×2 mesh, with the ions' part from the harmonic modes at Γ. One soft mode can dominate that part in a cell, so these are medians over every cell.", "known_error": "These weren't themselves checked against measurements. In 356 oxide cells both constants were a median 2% above those of a method in VASP, whose static constant erred by about 25% against measured oxides. That one was 1.6 to 1.8 times too high for five of nine films with much La or Zr, and only 0.4 to 0.6 of the four highest measured constants, those of Nb₂O₅, SrTa₂O₆, LaLuO₃ and a bismuth borate.", "electronic_dielectric_constant": 3.68, "static_dielectric_constant": 11.5, "mean_born_charges_e": {"Ge": 3.27, "O": -1.93, "Si": 3.19, "Zn": 2.12}}, "run_times": ["r²SCAN+rVV10 relaxation, perturbation theory with a field and Allen–Feldman sums in our DFT code, 6 runs (98 to 103 atoms): 405 to 643 s each on 16 vCPUs (AMD EPYC)."]}